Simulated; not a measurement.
{"formula": "Y8NSe3S3", "space_group": "R-3m", "property": "relaxed structure and formation energy", "method": {"name": "r²SCAN", "program": "dft", "known_error": "On compounds other than oxides and halides in our tests, it missed measured formation enthalpies by 0.06 eV per atom and volumes by 1.6% on average. Its competing phases and elements may have used any of our builds. Put on one zero, their energies agreed within 0.13 meV per atom in nine of ten, but about one magnetic run in fifty ended in another state."}, "notes": ["A learned potential took the relaxation's first steps, and DFT finished it. No distortion of lower symmetry was looked for, except any that an order of spins or orbitals brings, so the crystal may be unstable against one.", "The hull is built from a list of measured and predicted phases of these elements, in the same method. Most of those were relaxed by a learned potential and then loosely by DFT, which in a few left the potential's cell as it was.", "In our tests the cohesive energies of 22 transition metals missed by 0.4 eV per atom on average, and a compound carries its elements' errors in proportion.", "The states at the Fermi level are averaged over about 0.1 eV.", "A label such as Y1 counts that element's sites, in the structure's order.", "Our list of phases has no other structure of this formula, so none was compared."], "structure": {"cell": {"a": 7.804, "c": 19.594}, "sites": [["Y", "6c", 0, 0, 0.2585], ["Y", "18h", 0.1525, 0.8475, 0.0707], ["N", "3a", 0, 0, 0], ["Se", "9d", 0.5, 0, 0.5], ["S", "9e", 0.5, 0, 0]], "relaxed_in": "r²SCAN", "before_relaxation": {"source": "a calculated one from the Alexandria database", "space_group": "R-3m", "cell": {"a": 7.835, "c": 19.671}, "sites": [["Y", "6c", 0, 0, 0.2581], ["Y", "18h", 0.1516, 0.8484, 0.0706], ["N", "3a", 0, 0, 0], ["Se", "9d", 0.5, 0, 0.5], ["S", "9e", 0.5, 0, 0]]}}, "values": {"formation_energy_eV_per_atom": -1.934, "energy_above_hull_meV_per_atom": 49, "cohesive_energy_eV_per_atom": 5.55, "band_gap_eV": 0.0, "states_at_fermi_level_per_eV_per_atom": 0.31, "unenhanced_sommerfeld_coefficient_mJ_per_K2_per_mol_of_atoms": 0.72, "density_g_per_cm3": 5.1, "volume_Å3_per_atom": 22.97, "magnetic_order": "none", "dimensions_of_bonding": 3, "is_polar": false, "nearest_neighbours_Å": {"Y–N": 2.48, "Y–S": 2.69, "Y–Se": 2.87}, "neighbours": {"Y1": "3 S at 2.69 Å and 3 Se at 2.88 Å [YS₃Se₃ octahedron, angles 85 to 93°]", "Y2": "1 N at 2.48 Å, 2 S at 2.73 Å, 2 Se at 2.87 Å and 4 Y (2 at 3.45 and 2 at 3.57 Å) [YNS₂Se₂ square pyramid]", "N": "6 Y at 2.48 Å", "Se": "6 Y (4 at 2.87 and 2 at 2.88 Å)", "S": "6 Y (2 at 2.69 and 4 at 2.73 Å)"}, "lowest_mixture_of_other_formulas": [{"formula": "Y2SeS", "space_group": "R-3m", "share_of_atoms": 0.8, "formation_energy_eV_per_atom": -2.153, "structure_is_from": "Alexandria"}, {"formula": "YN", "space_group": "Fm-3m", "share_of_atoms": 0.133, "formation_energy_eV_per_atom": -1.959, "structure_is_from": "the Materials Project"}, {"formula": "Y", "share_of_atoms": 0.067}], "energy_above_that_mixture_meV_per_atom": 49}, "notes_on_the_results": {"notes": ["Through its 3 Se and 3 S, Y1 shares edges with 12 Y, and corners with 6 Y (Y–S/Se–Y 180°). Through its 1 N, 2 Se and 2 S, Y2 shares edges with 8 Y, and corners with 9 Y (Y–S/Se/N–Y 102 to 180°).", "The formation energy is relative to hcp Y (ferromagnetic in r²SCAN, unlike the real metal; the moments lower that metal by about 40 meV per Y atom), N₂ molecules, trigonal Se and orthorhombic S₈.", "No lower state came from starting with parallel spins."]}, "run_times": {"relaxation_and_ground_state": ["The learned potential PET-MAD, first guess at the structure, which DFT may not use (15 atoms): 13 s on 4 vCPUs (AMD EPYC).", "r²SCAN single point, 4 runs (15 atoms): from 9 s (98 k-points, light settings) to 19 s (98 k-points, spin-polarised, light settings) on 4 vCPUs (AMD EPYC), summing to 54 s.", "r²SCAN single point (15 atoms, 320 k-points): 12 s on 16 vCPUs (AMD EPYC).", "r²SCAN relaxation (15 atoms, 5×5×5 k-mesh, 5 steps): 11 s on 16 vCPUs (AMD EPYC).", "r²SCAN single point with band energies (15 atoms, 5×5×5 k-mesh, bands at 90 k-points): 19 s on 16 vCPUs (AMD EPYC).", "Together these used 16 vCPU-minutes."]}}